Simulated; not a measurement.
{"formula": "Th3Bi4", "space_group": "I-43d", "property": "orbital make-up of the electronic states", "method": {"name": "r²SCAN+rVV10, with Löwdin's projections of the states", "program": "our DFT code", "known_error": "In our tests on 61 crystals, our DFT code and VASP agreed within 0.05 eV on a centre and 1 point on a share nine times in ten, but another choice of orbitals often changes a share by 10 to 60% of itself, and typically moves a centre by 0.1 eV, or by 0.3 for an early metal's d and 0.7 for a metal's p."}, "notes": ["Our DFT code projects the states on free atoms' orbitals, made orthogonal by Löwdin's method, and our own script averages over energy, so counts and shares are approximate.", "A shell's centre is the mean energy of the middle 80% of its filled states, over all its element's atoms, and its marks are the means around their 10% and 90% points. Its count includes its share of the bonds, so a formally empty shell has one too.", "Energies are from the valence-band top, and states are counted down to −12 eV, or −17 for Th 6d, Bi 6s and Bi 6p. A shell may have gaps between its marks, so its centre is a mean and needn't be a level. Weight in a distant band can pull a mark far out, and the centre too.", "The shares of the highest filled and the lowest empty state are means over any states that are degenerate with them. Those within 0.3 eV can differ, since a flatter band nearby can outweigh that state.", "In reality the 5f states of Th are much changed by spin–orbit coupling and by correlation, which are left out, so their figures are only a rough guide.", "The rest of the states lies in shells that aren't named, such as most elements' outer s, or in no orbital, as between the atoms. Most metals' empty p shells aren't projected on, so their neighbours' counts and shares take in part of that weight.", "The d shell of Th is wide enough to take in part of the neighbours' states, so its weight in the filled states can be too high.", "The f shell of Th is empty in the free atom, so its count is mixed in from other states, and its weight in the filled states depends much on the projection.", "r²SCAN puts the empty f levels of Th too low, so their share of the lowest empty states can be too high.", "The remaining notes are on the crystal's structure and ground state.", "Without spin–orbit coupling, the gap in r²SCAN+rVV10 of a compound of Pb, Bi or Po can be far wider than the real one, as it is in PbTe and Bi₂Te₃.", "With spin–orbit coupling a gap in r²SCAN+rVV10 is usually too narrow, so it needn't be nearer the real one than the gap without."], "structure": {"cell": {"a": 9.616}, "sites": [["Th", "12a", 0.375, 0, 0.25], ["Bi", "16c", 0.0791, 0.0791, 0.0791]], "relaxed_in": "r²SCAN+rVV10", "starting_structure": "a calculated one from the Materials Project"}, "values": {"filled_shells": {"Th 6d": {"electrons_per_atom": 2.6, "centre_eV": null, "lower_mark_eV": null, "upper_mark_eV": -0.7}, "Th 5f": {"electrons_per_atom": 0.5, "centre_eV": -1.25, "lower_mark_eV": -4.2, "upper_mark_eV": -0.2}, "Bi 6s": {"electrons_per_atom": 1.6, "centre_eV": -10.68, "lower_mark_eV": -11.4, "upper_mark_eV": -9.0}, "Bi 6p": {"electrons_per_atom": 3.5, "centre_eV": -2.31, "lower_mark_eV": -4.0, "upper_mark_eV": -0.7}}, "shares_within_0.3_eV_of_the_valence_band_top_percent": {"Bi 6p": 51, "Th 5f": 24, "Th 6d": 22, "Bi 6s": 1, "the rest": 3}, "shares_within_0.3_eV_of_the_conduction_band_bottom_percent": {"Th 6d": 65, "Th 5f": 24, "Bi 6p": 7, "the rest": 4}, "shares_of_the_highest_filled_state_percent": {"Bi 6p": 53, "Th 5f": 30, "Th 6d": 13, "the rest": 3}, "shares_of_the_lowest_empty_state_percent": {"Th 6d": 76, "Th 5f": 16, "Bi 6p": 3, "the rest": 5}}, "ground_state": {"method": "r²SCAN+rVV10", "program": "our DFT code", "energy_above_hull_meV_per_atom": 0, "magnetic_order": "none"}, "notes_on_the_results": {"notes": ["Part of Th 6d lies far down, among the s bands, which pull its lower mark down to −8.2 eV, and can pull its centre too, which comes out at −2.46 eV, so neither is given as a value.", "These states are calculated without spin–orbit coupling, which would split Bi 6p, Th 5f and Th 6d, and could mix or swap the make-up of the band edges."]}, "run_times": {"this_property": ["Our DFT code, r²SCAN+rVV10 single point with density of states (14 atoms, 5×5×5 k-mesh, 8×8×8 k-mesh for the density of states): 53 s on 16 vCPUs (AMD EPYC)."]}}